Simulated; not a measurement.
{"formula": "Pt2CrSe6", "space_group": "C2/m", "property": "electric field gradients and quadrupole couplings", "method": {"name": "r²SCAN+rVV10", "program": "dft", "known_error": "In our tests on 74 crystals, none a known magnet or with a U, 83 quadrupole couplings lay typically 10% from the measured ones, but small ones can be far off, and in four salts with nearly degenerate d orbitals Fe's Mössbauer splittings were mostly 1.6 to 3 times too large."}, "notes": ["The gradients are for atoms at rest. Vzz is the tensor's principal value of largest size. A coupling is the size of eQVzz/h, for the isotope's tabulated quadrupole moment Q (Stone, IAEA, INDC(NDS)-0833, 2021). A site's number counts its element's sites in the structure's order.", "Spin–orbit coupling is left out, which can move the gradients at and beside Pt. In our tests it moved some heavy elements' by next to nothing, and Bi's in Bi₂Se₃ by over half.", "The gradients are those of the magnetic state, whose order, uneven filling of the orbitals or slight distortion can give a site a gradient or an asymmetry that the structure's symmetry forbids. Where it makes a site's atoms differ, the largest is given. An NQR line leaves out the hyperfine field of that order, which would split it.", "The remaining notes are on the crystal's structure and ground state.", "Without a U, r²SCAN+rVV10 can turn an insulating sulfide or selenide with moments into a metal, as r²SCAN did GaV₄S₈ in our tests, though most such metals had no gap in HSE06 either.", "r²SCAN+rVV10 can give a metal moments that are too large, or that the real one lacks, and can choose the wrong order."], "caution": "Some of these results are doubtful; see the notes after them.", "values": {"sites": {"Pt": {"Vzz_1e21_V_per_m2": null}, "Cr": {"Vzz_1e21_V_per_m2": 1.02, "asymmetry": 0.98, "isotope": "53Cr", "quadrupole_coupling_size_MHz": 3.71, "highest_NQR_line_MHz": 2.13}, "Se1": {"Vzz_1e21_V_per_m2": -23.3, "asymmetry": 0.03}, "Se2": {"Vzz_1e21_V_per_m2": -5.26, "asymmetry": 0.06}, "Se3": {"Vzz_1e21_V_per_m2": 20.2, "asymmetry": 0.3}}}, "structure": {"cell": {"a": 11.425, "b": 3.69, "c": 10.235, "beta": 115.25}, "sites": [["Pt", "4i", 0.3367, 0, 0.67], ["Cr", "2a", 0, 0, 0], ["Se", "4i", 0.001, 0, 0.7544], ["Se", "4i", 0.3266, 0, 0.4205], ["Se", "4i", 0.3347, 0, 0.914]], "relaxed_in": "r²SCAN+rVV10", "starting_structure": "a calculated one from the Alexandria database"}, "ground_state": {"method": "r²SCAN+rVV10", "program": "dft", "energy_above_hull_meV_per_atom": 39, "magnetic_order": "ferromagnetic"}, "notes_on_the_results": {"notes": ["In 10²¹ V/m², Vzz comes out as +6.82 (asymmetry 0.48) at Pt. That isn't given as a value, since it's what is left of large parts that cancel, on which our codes have disagreed.", "By Löwdin's projections, Cr's d orbitals hold 4.77 electrons, and dxy + dx²−y² − (dxz + dyz)/2 − dz² is +0.04, with z along the axis of Vzz. These counts move charge from anions to cations, so they compare only between sites with like neighbours, and to about 0.03 electron. A positive imbalance makes Vzz more positive, but uneven p orbitals, which aren't counted, often outweigh it.", "At Se1, Se2 and Se3, a coarser mesh of k-points may change the gradient by up to a quarter, or by 0.04 × 10²¹ V/m² where it is small.", "Where the asymmetry is near 1, Vzz's sign and axis say little."]}, "run_times": {"this_property": ["r²SCAN+rVV10 single point with electric field gradients, 2 runs (9 atoms, spin-polarised): 84 s (972 k-points) and 3.0 min (2,304 k-points) on 16 vCPUs (AMD EPYC).", "r²SCAN+rVV10 single point (9 atoms, 784 k-points, spin-polarised): 1.7 min on 16 vCPUs (AMD EPYC).", "Together these used 97 vCPU-minutes."]}}